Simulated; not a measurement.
{"formula": "Mg2ZnS3", "space_group": "Cc", "property": "self-trapping of a carrier as a small polaron", "of": {"carrier": "electron"}, "method": {"name": "r²SCAN supercell at one k-point, searched from several distortions in PBEsol, with the carrier's self-interaction avoided by taking its energy from an orbital of the distorted, neutral cell and its forces from a run with a twentieth of it, and corrected for the cell's size", "program": "VASP 6.6.1, with our DFT code for the permittivities, and pydefect 0.10.1 for the correction", "known_error": "In 34 cases in oxides and halides, of which only three were free holes, it agreed with measurement on whether a carrier traps itself."}, "notes": ["A starting distortion around a single atom was calculated for Zn and Mg, and for no other element.", "The remaining notes are on the crystal's structure and ground state.", "The gap in r²SCAN is typically 20 to 30% too narrow, by our tests."], "values": {"trapping_energy_eV": 0.0}, "structure": {"cell": {"a": 6.821, "b": 11.833, "c": 6.811, "beta": 109.32}, "sites": [["Mg", "4a", 0, 0.0836, 0], ["Mg", "4a", 0.001, 0.2529, 0.5003], ["Zn", "4a", 0.0017, 0.4187, 0.0016], ["S", "4a", 0.3662, 0.4156, 0.1202], ["S", "4a", 0.3795, 0.2439, 0.6211], ["S", "4a", 0.3816, 0.0777, 0.1346]], "relaxed_in": "r²SCAN", "starting_structure": "a calculated one from the Alexandria database"}, "ground_state": {"method": "r²SCAN", "program": "our DFT code", "energy_above_hull_meV_per_atom": 31, "magnetic_order": "none"}, "notes_on_the_results": {"notes": ["The supercell has 48 atoms, and its images lie 10.4 Å apart. In that cell, at one mean-value k-point, away from Γ, VASP relaxed four starting distortions with PBEsol, in which none bound the electron, and then the likeliest of them with r²SCAN. In r²SCAN, at that k-point, the undistorted cell's lowest empty orbital is 58% on S, 29% on Zn and 13% on Mg, counting only what lies within spheres about the atoms, which would miss much of it if it is s-like. The electron's level is the energy of the lowest empty orbital of the distorted, neutral cell.", "A localised electron is only metastable, and costs 0.54 eV more than a free one at the conduction-band bottom. So the trapping energy is given as 0. Its level lies 1.06 eV below that edge, and the distortion costs 1.60 eV.", "40% of its orbital is on one Zn, with 32% in all on three S nearby. The Zn's 4 bonds to S, of 2.35 Å, lengthen by between 0.03 and 0.83 Å. The Zn moves 0.92 Å relative to those neighbours.", "These energies already include pydefect's correction for the cell's small size, mostly for the ions' polarisation beyond it. It lowers the electron's energy by 0.18 eV and deepens its level by 0.35 eV, but those parts depend on the supercell, and only the totals belong to the crystal. The correction uses a high-frequency permittivity of 4.2 to 4.3 by axis, and a static permittivity of 7.0."]}, "run_times": {"this_property": ["Our DFT code, r²SCAN single point (12 atoms, 36 k-points): 10 s on 4 vCPUs (Intel Xeon Platinum 8488C).", "Our DFT code, r²SCAN DFPT Γ-point phonons, permittivity and Born charges with their ground state (12 atoms, 36 k-points, further k-points of its own for the field's response): 44 s on 16 vCPUs (AMD EPYC).", "pydefect, finite-size charge corrections: 3 s on 4 vCPUs (AMD EPYC)."]}}